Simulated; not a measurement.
{"formula": "Pd12In3Bi", "space_group": "P4/mmm", "property": "Bader charges", "method": {"name": "r²SCAN, with Bader's analysis of the density", "program": "our DFT code", "known_error": "In our tests on over 100 crystals, our DFT code's and VASP's mean charges of an element differed by 0.01 e in the median, and by about 0.3 e at most, in perchlorates, where our DFT code's match a calculation with all the electrons."}, "notes": ["A Bader charge is not an oxidation state: in a salt it's usually smaller, and in an alloy it also counts how the atoms share the space.", "Our own script averages the atoms' charges, and gives any maximum of the density on a bond between two like atoms of a non-metal or metalloid to those atoms.", "Electrons between the atoms, as in an electride, count as an atom's unless the density has a maximum there.", "The values leave out spin–orbit coupling."], "structure": {"cell": {"a": 4.016, "c": 16.151}, "sites": [["Pd", "1a", 0, 0, 0], ["Pd", "1b", 0, 0, 0.5], ["Pd", "2g", 0, 0, 0.2483], ["Pd", "4i", 0, 0.5, 0.1233], ["Pd", "4i", 0, 0.5, 0.3704], ["In", "1c", 0.5, 0.5, 0], ["In", "2h", 0.5, 0.5, 0.2449], ["Bi", "1d", 0.5, 0.5, 0.5]], "relaxed_in": "r²SCAN", "starting_structure": "a calculated one from the Alexandria database"}, "values": {"mean_charges_e": {"Pd": -0.27, "In": 0.85, "Bi": 0.72}, "mean_basin_volumes_Å3": {"Pd": 16.5, "In": 14.7, "Bi": 18.3}}, "ground_state": {"method": "r²SCAN", "program": "our DFT code", "energy_above_hull_meV_per_atom": 19, "magnetic_order": "none"}, "run_times": {"this_property": ["Our DFT code, r²SCAN single point with Bader charges (16 atoms, 864 k-points): 26 s on 16 vCPUs (AMD EPYC)."]}}